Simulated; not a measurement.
{"material": "amorphous Al₀.₅Si₀.₅O₁.₅N₀.₁₇ on 4H-SiC", "family": "amorphous insulators on GaN and silicon carbide", "design": {"channel": "4H-SiC", "host": "Al", "guest": "Si", "share": 0.5, "nitrogen": 0.1}, "what": "one periodic stack of amorphous Al₀.₅Si₀.₅O₁.₅N₀.₁₇ and 4H-SiC(0001), with two interfaces", "formula": "Al21C120H24N7O75Si141", "method": "Quenched from the melt with the learned potential PET-MAD, and partly relaxed in r²SCAN with the channel's inner planes held. The barriers use this stack's line-up, HSE06 edges for the channel, and dielectric-dependent PBE0 edges for the vibrating glass. The channel is two mirrored halves, whose backs are capped with hydrogen and face each other across a gap.", "check_against_measurements": {"summary": "Barriers for holes were compared with 18 photoemission values from three groups, mostly of simple oxides on GaN. A change of insulator within one group's values was 0.63 eV off, against 1.03 eV for predicting no change, but among the metal oxides alone it was hardly better than predicting no change. Barriers for electrons failed the same check (1.6 eV off, no better than no change), and oxynitrides, the interface's own dipole and the other properties are unchecked.", "properties": {"barrier for holes": {"bar": "missed, with an error in a change of 0.63 eV, where 0.5 was allowed and predicting no change gives 1.03", "least_change_taken_as_resolved": "0.65 eV"}}, "failed": {"barrier for electrons": "an error in a change of 1.63 eV, against a bar of 0.50 and 1.60 for predicting no change"}}, "known_limit": "Against 12 measured cases on GaN and SiC, ten of this method's conduction edges were within about 0.8 eV, as often high as low. MgO's was about 3 eV too low, and that of an oxide of Al and Ti 1.5 eV too high. So a change in the barrier for electrons between insulators was no better than predicting none.", "caveats": ["By our own rule, a cell is partly crystallised if its cations' strongest Bragg peak is over half a perfect crystal's. Glassy ones have 0.15 to 0.4 of it, and some lie between.", "The hybrid's gaps of these glasses can miss those of real films by about 2 eV either way. Silica's is 9.9 eV against a measured 8.9 (Afanas'ev and Stesmans, 2000), and MgO's barriers on GaN are 2.3 eV for holes and 0.1 for electrons, against a measured 1.2 and 2.8 (Supardan and colleagues, 2019)."], "against_photoemission": "This very pair wasn't compared. In the check's Al₂O₃ on 4H-SiC, the insulator's conduction edge over the channel's valence edge is 0.82 eV below one group's measured value, and the barrier for holes is 0.71 eV above one group's measured value. In the check's Al₂Hf₂O₇ on 4H-SiC, the insulator's conduction edge over the channel's valence edge is 0.24 eV below one group's measured value, and the barrier for holes is 1.01 eV above one group's measured value. In the check's SiO₂ on 4H-SiC, the insulator's conduction edge over the channel's valence edge is 0.13 eV above one group's measured value, and the barrier for holes is 0.88 eV above one group's measured value. Nitrogen moves the valence edge, and this design may miss by another amount.", "quench_ps": 13.8, "partly_crystallised": false, "strongest_bragg_peak_of_the_cations": 0.225, "barriers_ev": {"electrons": 1.273, "holes": 3.076}, "r2scan_gap_at_one_k_point_ev": 2.963, "largest_force_left_ev_angstrom": 0.076, "structure_from_learned_potential": {"lattice_angstrom": [[9.228, 5.328, 0.0], [-9.228, 5.328, 0.0], [0.0, 0.0, 45.765]], "sites_fractional": [["Si", 0.9996, 0.5041, 0.5973], ["Si", 0.1691, 0.8334, 0.5977], ["Si", 0.0011, 0.0073, 0.6021], ["Si", 0.1748, 0.3408, 0.6001], ["Si", 0.3375, 0.666, 0.5979], ["Si", 0.3342, 0.1663, 0.5992], ["Si", 0.5015, 0.5009, 0.5963], ["Si", 0.6661, 0.8348, 0.5984], ["Si", 0.4969, 0.9982, 0.5991], ["Si", 0.6639, 0.3337, 0.5997], ["Si", 0.8294, 0.6681, 0.5983], ["Si", 0.833, 0.1745, 0.5993], ["C", 0.1695, 0.6674, 0.5843], ["C", 0.3328, 0.0003, 0.5847], ["C", 0.1674, 0.17, 0.5866], ["C", 0.3347, 0.5009, 0.5834], ["C", 0.5005, 0.8344, 0.5847], ["C", 0.4994, 0.3327, 0.5847], ["C", 0.6669, 0.6698, 0.584], ["C", 0.8342, 0.0049, 0.5867], ["C", 0.6646, 0.1673, 0.5855], ["C", 0.831, 0.5011, 0.5849], ["C", 0.0003, 0.8374, 0.5868], ["C", 0.0039, 0.3372, 0.5861], ["Si", 0.1674, 0.6668, 0.5434], ["Si", 0.3333, 0.0001, 0.5437], ["Si", 0.1666, 0.1672, 0.5446], ["Si", 0.333, 0.4997, 0.5431], ["Si", 0.5001, 0.8335, 0.5437], ["Si", 0.4998, 0.3328, 0.5437], ["Si", 0.6667, 0.6673, 0.5433], ["Si", 0.8337, 0.0011, 0.5446], ["Si", 0.6661, 0.1666, 0.5441], ["Si", 0.8324, 0.5, 0.5438], ["Si", 0.0, 0.8347, 0.5445], ["Si", 0.0011, 0.3338, 0.5442], ["C", 0.1667, 0.5, 0.5301], ["C", 0.3333, 0.8333, 0.5301], ["C", 0.1667, 1.0, 0.5301], ["C", 0.3333, 0.3333, 0.5301], ["C", 0.5, 0.6667, 0.5301], ["C", 0.5, 0.1667, 0.5301], ["C", 0.6667, 0.5, 0.5301], ["C", 0.8333, 0.8333, 0.5301], ["C", 0.6667, 1.0, 0.5301], ["C", 0.8333, 0.3333, 0.5301], ["C", 0.0, 0.6667, 0.5301], ["C", 0.0, 0.1667, 0.5301], ["Si", 0.1667, 0.5, 0.4888], ["Si", 0.3333, 0.8333, 0.4888], ["Si", 0.1667, 1.0, 0.4888], ["Si", 0.3333, 0.3333, 0.4888], ["Si", 0.5, 0.6667, 0.4888], ["Si", 0.5, 0.1667, 0.4888], ["Si", 0.6667, 0.5, 0.4888], ["Si", 0.8333, 0.8333, 0.4888], ["Si", 0.6667, 1.0, 0.4888], ["Si", 0.8333, 0.3333, 0.4888], ["Si", 0.0, 0.6667, 0.4888], ["Si", 0.0, 0.1667, 0.4888], ["C", 0.1667, 0.6667, 0.475], ["C", 0.3333, 0.0, 0.475], ["C", 0.1667, 0.1667, 0.475], ["C", 0.3333, 0.5, 0.475], ["C", 0.5, 0.8333, 0.475], ["C", 0.5, 0.3333, 0.475], ["C", 0.6667, 0.6667, 0.475], ["C", 0.8333, 0.0, 0.475], ["C", 0.6667, 0.1667, 0.475], ["C", 0.8333, 0.5, 0.475], ["C", 0.0, 0.8333, 0.475], ["C", 0.0, 0.3333, 0.475], ["Si", 0.1667, 0.6667, 0.4337], ["Si", 0.3333, 0.0, 0.4337], ["Si", 0.1667, 0.1667, 0.4337], ["Si", 0.3333, 0.5, 0.4337], ["Si", 0.5, 0.8333, 0.4337], ["Si", 0.5, 0.3333, 0.4337], ["Si", 0.6667, 0.6667, 0.4337], ["Si", 0.8333, 0.0, 0.4337], ["Si", 0.6667, 0.1667, 0.4337], ["Si", 0.8333, 0.5, 0.4337], ["Si", 0.0, 0.8333, 0.4337], ["Si", 0.0, 0.3333, 0.4337], ["C", 1.0, 0.5, 0.4201], ["C", 0.1667, 0.8333, 0.4201], ["C", 0.0, 0.0, 0.4201], ["C", 0.1667, 0.3333, 0.4201], ["C", 0.3333, 0.6667, 0.4201], ["C", 0.3333, 0.1667, 0.4201], ["C", 0.5, 0.5, 0.4201], ["C", 0.6667, 0.8333, 0.4201], ["C", 0.5, 1.0, 0.4201], ["C", 0.6667, 0.3333, 0.4201], ["C", 0.8333, 0.6667, 0.4201], ["C", 0.8333, 0.1667, 0.4201], ["Si", 1.0, 0.5, 0.3787], ["Si", 0.1667, 0.8333, 0.3787], ["Si", 0.0, 0.0, 0.3787], ["Si", 0.1667, 0.3333, 0.3787], ["Si", 0.3333, 0.6667, 0.3787], ["Si", 0.3333, 0.1667, 0.3787], ["Si", 0.5, 0.5, 0.3787], ["Si", 0.6667, 0.8333, 0.3787], ["Si", 0.5, 1.0, 0.3787], ["Si", 0.6667, 0.3333, 0.3787], ["Si", 0.8333, 0.6667, 0.3787], ["Si", 0.8333, 0.1667, 0.3787], ["C", 0.1667, 0.6667, 0.365], ["C", 0.3333, 0.0, 0.365], ["C", 0.1667, 0.1667, 0.365], ["C", 0.3333, 0.5, 0.365], ["C", 0.5, 0.8333, 0.365], ["C", 0.5, 0.3333, 0.365], ["C", 0.6667, 0.6667, 0.365], ["C", 0.8333, 0.0, 0.365], ["C", 0.6667, 0.1667, 0.365], ["C", 0.8333, 0.5, 0.365], ["C", 0.0, 0.8333, 0.365], ["C", 0.0, 0.3333, 0.365], ["H", 0.1667, 0.6667, 0.3416], ["H", 0.3333, 0.0, 0.3416], ["H", 0.1667, 0.1667, 0.3416], ["H", 0.3333, 0.5, 0.3416], ["H", 0.5, 0.8333, 0.3416], ["H", 0.5, 0.3333, 0.3416], ["H", 0.6667, 0.6667, 0.3416], ["H", 0.8333, 0.0, 0.3416], ["H", 0.6667, 0.1667, 0.3416], ["H", 0.8333, 0.5, 0.3416], ["H", 0.0, 0.8333, 0.3416], ["H", 0.0, 0.3333, 0.3416], ["Si", 0.9954, 0.4964, 0.9994], ["Si", 0.1662, 0.8385, 0.9992], ["Si", 0.0023, 0.0034, 0.0014], ["Si", 0.1697, 0.338, 0.0006], ["Si", 0.3384, 0.6715, 0.9991], ["Si", 0.3325, 0.1717, 0.0002], ["Si", 0.5, 0.5063, 0.001], ["Si", 0.6663, 0.8354, 0.0007], ["Si", 0.5031, 0.0062, 0.9993], ["Si", 0.6654, 0.3443, 0.999], ["Si", 0.8393, 0.6757, 0.9997], ["Si", 0.8395, 0.1701, 0.0009], ["C", 0.1666, 0.668, 0.0109], ["C", 0.3344, 0.0037, 0.0128], ["C", 0.1664, 0.1702, 0.0146], ["C", 0.3351, 0.5054, 0.0145], ["C", 0.5012, 0.8385, 0.0139], ["C", 0.4999, 0.3389, 0.0139], ["C", 0.6692, 0.6694, 0.0135], ["C", 0.833, 0.0012, 0.0138], ["C", 0.6708, 0.1757, 0.0121], ["C", 0.8342, 0.5058, 0.013], ["C", 0.0024, 0.8371, 0.0151], ["C", 0.0029, 0.3369, 0.0145], ["Si", 0.1667, 0.6668, 0.0541], ["Si", 0.3331, 0.0003, 0.0546], ["Si", 0.1666, 0.1671, 0.0553], ["Si", 0.3337, 0.501, 0.0553], ["Si", 0.4999, 0.8341, 0.055], ["Si", 0.5, 0.3344, 0.0551], ["Si", 0.6672, 0.6668, 0.0551], ["Si", 0.8331, 0.0, 0.0552], ["Si", 0.6673, 0.1686, 0.0544], ["Si", 0.8333, 0.5009, 0.0547], ["Si", 0.0006, 0.8338, 0.0555], ["Si", 0.0007, 0.3341, 0.0553], ["C", 0.1667, 0.5, 0.0687], ["C", 0.3333, 0.8333, 0.0687], ["C", 0.1667, 1.0, 0.0687], ["C", 0.3333, 0.3333, 0.0687], ["C", 0.5, 0.6667, 0.0687], ["C", 0.5, 0.1667, 0.0687], ["C", 0.6667, 0.5, 0.0687], ["C", 0.8333, 0.8333, 0.0687], ["C", 0.6667, 1.0, 0.0687], ["C", 0.8333, 0.3333, 0.0687], ["C", 0.0, 0.6667, 0.0687], ["C", 0.0, 0.1667, 0.0687], ["Si", 0.1667, 0.5, 0.11], ["Si", 0.3333, 0.8333, 0.11], ["Si", 0.1667, 1.0, 0.11], ["Si", 0.3333, 0.3333, 0.11], ["Si", 0.5, 0.6667, 0.11], ["Si", 0.5, 0.1667, 0.11], ["Si", 0.6667, 0.5, 0.11], ["Si", 0.8333, 0.8333, 0.11], ["Si", 0.6667, 1.0, 0.11], ["Si", 0.8333, 0.3333, 0.11], ["Si", 0.0, 0.6667, 0.11], ["Si", 0.0, 0.1667, 0.11], ["C", 0.1667, 0.6667, 0.1238], ["C", 0.3333, 0.0, 0.1238], ["C", 0.1667, 0.1667, 0.1238], ["C", 0.3333, 0.5, 0.1238], ["C", 0.5, 0.8333, 0.1238], ["C", 0.5, 0.3333, 0.1238], ["C", 0.6667, 0.6667, 0.1238], ["C", 0.8333, 0.0, 0.1238], ["C", 0.6667, 0.1667, 0.1238], ["C", 0.8333, 0.5, 0.1238], ["C", 0.0, 0.8333, 0.1238], ["C", 0.0, 0.3333, 0.1238], ["Si", 0.1667, 0.6667, 0.1651], ["Si", 0.3333, 0.0, 0.1651], ["Si", 0.1667, 0.1667, 0.1651], ["Si", 0.3333, 0.5, 0.1651], ["Si", 0.5, 0.8333, 0.1651], ["Si", 0.5, 0.3333, 0.1651], ["Si", 0.6667, 0.6667, 0.1651], ["Si", 0.8333, 0.0, 0.1651], ["Si", 0.6667, 0.1667, 0.1651], ["Si", 0.8333, 0.5, 0.1651], ["Si", 0.0, 0.8333, 0.1651], ["Si", 0.0, 0.3333, 0.1651], ["C", 1.0, 0.5, 0.1787], ["C", 0.1667, 0.8333, 0.1787], ["C", 0.0, 0.0, 0.1787], ["C", 0.1667, 0.3333, 0.1787], ["C", 0.3333, 0.6667, 0.1787], ["C", 0.3333, 0.1667, 0.1787], ["C", 0.5, 0.5, 0.1787], ["C", 0.6667, 0.8333, 0.1787], ["C", 0.5, 1.0, 0.1787], ["C", 0.6667, 0.3333, 0.1787], ["C", 0.8333, 0.6667, 0.1787], ["C", 0.8333, 0.1667, 0.1787], ["Si", 1.0, 0.5, 0.2201], ["Si", 0.1667, 0.8333, 0.2201], ["Si", 0.0, 0.0, 0.2201], ["Si", 0.1667, 0.3333, 0.2201], ["Si", 0.3333, 0.6667, 0.2201], ["Si", 0.3333, 0.1667, 0.2201], ["Si", 0.5, 0.5, 0.2201], ["Si", 0.6667, 0.8333, 0.2201], ["Si", 0.5, 1.0, 0.2201], ["Si", 0.6667, 0.3333, 0.2201], ["Si", 0.8333, 0.6667, 0.2201], ["Si", 0.8333, 0.1667, 0.2201], ["C", 0.1667, 0.6667, 0.2338], ["C", 0.3333, 0.0, 0.2338], ["C", 0.1667, 0.1667, 0.2338], ["C", 0.3333, 0.5, 0.2338], ["C", 0.5, 0.8333, 0.2338], ["C", 0.5, 0.3333, 0.2338], ["C", 0.6667, 0.6667, 0.2338], ["C", 0.8333, 0.0, 0.2338], ["C", 0.6667, 0.1667, 0.2338], ["C", 0.8333, 0.5, 0.2338], ["C", 0.0, 0.8333, 0.2338], ["C", 0.0, 0.3333, 0.2338], ["H", 0.1667, 0.6667, 0.2572], ["H", 0.3333, 0.0, 0.2572], ["H", 0.1667, 0.1667, 0.2572], ["H", 0.3333, 0.5, 0.2572], ["H", 0.5, 0.8333, 0.2572], ["H", 0.5, 0.3333, 0.2572], ["H", 0.6667, 0.6667, 0.2572], ["H", 0.8333, 0.0, 0.2572], ["H", 0.6667, 0.1667, 0.2572], ["H", 0.8333, 0.5, 0.2572], ["H", 0.0, 0.8333, 0.2572], ["H", 0.0, 0.3333, 0.2572], ["O", 0.0659, 0.511, 0.8614], ["O", 0.9983, 0.5235, 0.6329], ["Si", 0.7265, 0.6502, 0.8167], ["O", 0.5034, 0.1947, 0.9183], ["N", 0.7432, 0.767, 0.6869], ["Si", 0.5412, 0.0518, 0.7831], ["Al", 0.2947, 0.1154, 0.7801], ["O", 0.3562, 0.6976, 0.8731], ["O", 0.1723, 0.1118, 0.6856], ["O", 0.0352, 0.8804, 0.7241], ["Si", 0.0033, 0.85, 0.9507], ["O", 0.1618, 0.6191, 0.6768], ["O", 0.685, 0.5829, 0.8484], ["N", 0.8442, 0.023, 0.8138], ["Si", 0.8069, 0.1937, 0.669], ["Si", 0.0712, 0.0161, 0.894], ["Al", 0.9369, 0.9304, 0.7919], ["Al", 0.6494, 0.3287, 0.672], ["O", 0.868, 0.1757, 0.9655], ["O", 0.8378, 0.3611, 0.6828], ["O", 0.3484, 0.6487, 0.6336], ["O", 0.5563, 0.9581, 0.9037], ["O", 0.5634, 0.0812, 0.7467], ["O", 0.3356, 0.1948, 0.9655], ["O", 0.4723, 0.2301, 0.6904], ["O", 0.8356, 0.9, 0.7609], ["Al", 0.8721, 0.1798, 0.7922], ["O", 0.6348, 0.1332, 0.6794], ["Si", 0.8522, 0.0336, 0.8534], ["O", 0.9973, 0.2665, 0.6845], ["O", 0.054, 0.4325, 0.7281], ["O", 0.5631, 0.9262, 0.7969], ["Si", 0.6773, 0.8607, 0.6685], ["O", 0.3009, 0.0907, 0.7404], ["Al", 0.1351, 0.0717, 0.7243], ["O", 0.6618, 0.8283, 0.634], ["O", 0.0175, 0.3589, 0.9178], ["O", 0.4822, 0.9823, 0.634], ["O", 0.5336, 0.8424, 0.6834], ["Si", 0.05, 0.5522, 0.7521], ["O", 0.4119, 0.5305, 0.682], ["Al", 0.0052, 0.2342, 0.7264], ["O", 0.3662, 0.6753, 0.9634], ["Si", 0.2357, 0.5468, 0.8616], ["Al", 0.3263, 0.3361, 0.9485], ["Al", 0.315, 0.1059, 0.6698], ["O", 0.1806, 0.2572, 0.7359], ["O", 0.4937, 0.2884, 0.8658], ["O", 0.0099, 0.8773, 0.9159], ["N", 0.9876, 0.3524, 0.8103], ["O", 0.703, 0.2109, 0.7904], ["Si", 0.1619, 0.4817, 0.8004], ["O", 0.4861, 0.5172, 0.9634], ["O", 0.8393, 0.2103, 0.6344], ["Si", 0.6582, 0.3458, 0.9288], ["Si", 0.0573, 0.2812, 0.892], ["O", 0.1175, 0.053, 0.7865], ["O", 0.8778, 0.4549, 0.7642], ["O", 0.8674, 0.1977, 0.7529], ["O", 0.7447, 0.2509, 0.93], ["Al", 0.0308, 0.452, 0.6898], ["O", 0.3732, 0.3371, 0.913], ["O", 0.6928, 0.5087, 0.793], ["O", 0.2084, 0.37, 0.6364], ["O", 0.8092, 0.6663, 0.6336], ["Al", 0.6209, 0.4869, 0.7562], ["Si", 0.3173, 0.3726, 0.7564], ["Al", 0.0027, 0.0895, 0.6732], ["Si", 0.3942, 0.2238, 0.8937], ["O", 0.4616, 0.4792, 0.737], ["O", 0.1419, 0.6015, 0.782], ["O", 0.0013, 0.0233, 0.6375], ["O", 0.8618, 0.7022, 0.9637], ["O", 0.5327, 0.6909, 0.9146], ["O", 0.8044, 0.0333, 0.6721], ["Si", 0.3634, 0.5144, 0.6484], ["Si", 0.6582, 0.8784, 0.818], ["O", 0.6574, 0.3326, 0.6346], ["O", 0.9576, 0.055, 0.7141], ["O", 0.963, 0.4599, 0.9641], ["O", 0.0022, 0.9883, 0.9659], ["N", 0.7908, 0.3888, 0.8418], ["O", 0.7189, 0.6373, 0.7335], ["Al", 0.532, 0.8075, 0.8861], ["O", 0.2724, 0.5405, 0.827], ["N", 0.6708, 0.8985, 0.8551], ["O", 0.7159, 0.4626, 0.9039], ["O", 0.3926, 0.3075, 0.7774], ["Al", 0.1205, 0.8016, 0.7049], ["O", 0.4933, 0.5036, 0.6318], ["Si", 0.81, 0.6662, 0.6688], ["O", 0.9643, 0.9805, 0.8658], ["Al", 0.5743, 0.5765, 0.7028], ["O", 0.6553, 0.3751, 0.9635], ["O", 0.6768, 0.5061, 0.6813], ["O", 0.2121, 0.3997, 0.8781], ["Al", 0.744, 0.268, 0.751], ["O", 0.3363, 0.1556, 0.6343], ["O", 0.1443, 0.8432, 0.9635], ["Al", 0.4749, 0.1669, 0.7262], ["Si", 0.9101, 0.314, 0.9447], ["O", 0.0668, 0.1525, 0.9089], ["O", 0.1113, 0.6908, 0.7328], ["O", 0.892, 0.77, 0.8107], ["Al", 0.4728, 0.955, 0.6709], ["O", 0.1723, 0.8129, 0.6335], ["O", 0.6514, 0.8123, 0.9652], ["O", 0.5091, 0.0122, 0.9644], ["O", 0.2394, 0.438, 0.7753], ["Al", 0.6745, 0.4322, 0.8653], ["Si", 0.5109, 0.6817, 0.9485], ["Al", 0.7966, 0.415, 0.8029], ["O", 0.6247, 0.7192, 0.8066], ["Al", 0.8458, 0.8327, 0.7276], ["O", 0.1841, 0.3457, 0.9653], ["Al", 0.5623, 0.0665, 0.9294], ["Si", 0.0788, 0.6683, 0.6531], ["N", 0.9219, 0.2127, 0.8655], ["Si", 0.933, 0.3636, 0.8467], ["O", 0.6249, 0.3336, 0.7402], ["O", 0.2422, 0.0734, 0.8875], ["O", 0.4055, 0.0566, 0.7948], ["O", 0.3077, 0.9424, 0.6869], ["N", 0.9792, 0.7043, 0.677]]}, "structure_after_r2scan": {"lattice_angstrom": [[9.228, 5.328, 0.0], [-9.228, 5.328, 0.0], [0.0, 0.0, 45.765]], "sites_fractional": [["Si", 0.9979, 0.5002, 0.597], ["Si", 0.1669, 0.8288, 0.598], ["Si", 0.9996, 0.0032, 0.6018], ["Si", 0.1728, 0.3372, 0.5998], ["Si", 0.3361, 0.6627, 0.5979], ["Si", 0.3322, 0.1628, 0.5994], ["Si", 0.5001, 0.4979, 0.5964], ["Si", 0.6652, 0.8317, 0.5982], ["Si", 0.4953, 0.9949, 0.5992], ["Si", 0.6627, 0.3297, 0.5997], ["Si", 0.8279, 0.6641, 0.5982], ["Si", 0.8317, 0.1701, 0.5991], ["C", 0.1683, 0.6641, 0.5844], ["C", 0.331, 0.9969, 0.585], ["C", 0.1661, 0.1669, 0.5866], ["C", 0.3336, 0.4982, 0.5834], ["C", 0.4994, 0.8316, 0.5849], ["C", 0.4983, 0.3299, 0.585], ["C", 0.6658, 0.6667, 0.584], ["C", 0.8331, 0.0016, 0.5865], ["C", 0.6635, 0.1639, 0.5856], ["C", 0.8298, 0.4979, 0.5849], ["C", 0.999, 0.8338, 0.587], ["C", 0.0021, 0.3338, 0.586], ["Si", 0.1674, 0.6662, 0.5435], ["Si", 0.3329, 0.9994, 0.5439], ["Si", 0.1664, 0.1667, 0.5446], ["Si", 0.3328, 0.4993, 0.5431], ["Si", 0.4998, 0.833, 0.5438], ["Si", 0.4995, 0.3322, 0.5439], ["Si", 0.6665, 0.6667, 0.5433], ["Si", 0.8335, 0.0004, 0.5445], ["Si", 0.6657, 0.1658, 0.5442], ["Si", 0.832, 0.4993, 0.5438], ["Si", 0.9998, 0.8339, 0.5446], ["Si", 0.0008, 0.3332, 0.5441], ["C", 0.1667, 0.5, 0.5301], ["C", 0.3333, 0.8333, 0.5301], ["C", 0.1667, 1.0, 0.5301], ["C", 0.3333, 0.3333, 0.5301], ["C", 0.5, 0.6667, 0.5301], ["C", 0.5, 0.1667, 0.5301], ["C", 0.6667, 0.5, 0.5301], ["C", 0.8333, 0.8333, 0.5301], ["C", 0.6667, 1.0, 0.5301], ["C", 0.8333, 0.3333, 0.5301], ["C", 0.0, 0.6667, 0.5301], ["C", 0.0, 0.1667, 0.5301], ["Si", 0.1667, 0.5, 0.4888], ["Si", 0.3333, 0.8333, 0.4888], ["Si", 0.1667, 1.0, 0.4888], ["Si", 0.3333, 0.3333, 0.4888], ["Si", 0.5, 0.6667, 0.4888], ["Si", 0.5, 0.1667, 0.4888], ["Si", 0.6667, 0.5, 0.4888], ["Si", 0.8333, 0.8333, 0.4888], ["Si", 0.6667, 1.0, 0.4888], ["Si", 0.8333, 0.3333, 0.4888], ["Si", 0.0, 0.6667, 0.4888], ["Si", 0.0, 0.1667, 0.4888], ["C", 0.1667, 0.6667, 0.475], ["C", 0.3333, 0.0, 0.475], ["C", 0.1667, 0.1667, 0.475], ["C", 0.3333, 0.5, 0.475], ["C", 0.5, 0.8333, 0.475], ["C", 0.5, 0.3333, 0.475], ["C", 0.6667, 0.6667, 0.475], ["C", 0.8333, 0.0, 0.475], ["C", 0.6667, 0.1667, 0.475], ["C", 0.8333, 0.5, 0.475], ["C", 0.0, 0.8333, 0.475], ["C", 0.0, 0.3333, 0.475], ["Si", 0.1667, 0.6667, 0.4337], ["Si", 0.3333, 0.0, 0.4337], ["Si", 0.1667, 0.1667, 0.4337], ["Si", 0.3333, 0.5, 0.4337], ["Si", 0.5, 0.8333, 0.4337], ["Si", 0.5, 0.3333, 0.4337], ["Si", 0.6667, 0.6667, 0.4337], ["Si", 0.8333, 0.0, 0.4337], ["Si", 0.6667, 0.1667, 0.4337], ["Si", 0.8333, 0.5, 0.4337], ["Si", 0.0, 0.8333, 0.4337], ["Si", 0.0, 0.3333, 0.4337], ["C", 1.0, 0.5, 0.4201], ["C", 0.1667, 0.8333, 0.4201], ["C", 0.0, 0.0, 0.4201], ["C", 0.1667, 0.3333, 0.4201], ["C", 0.3333, 0.6667, 0.4201], ["C", 0.3333, 0.1667, 0.4201], ["C", 0.5, 0.5, 0.4201], ["C", 0.6667, 0.8333, 0.4201], ["C", 0.5, 1.0, 0.4201], ["C", 0.6667, 0.3333, 0.4201], ["C", 0.8333, 0.6667, 0.4201], ["C", 0.8333, 0.1667, 0.4201], ["Si", 1.0, 0.5, 0.3787], ["Si", 0.1667, 0.8333, 0.3787], ["Si", 0.0, 0.0, 0.3787], ["Si", 0.1667, 0.3333, 0.3787], ["Si", 0.3333, 0.6667, 0.3787], ["Si", 0.3333, 0.1667, 0.3787], ["Si", 0.5, 0.5, 0.3787], ["Si", 0.6667, 0.8333, 0.3787], ["Si", 0.5, 1.0, 0.3787], ["Si", 0.6667, 0.3333, 0.3787], ["Si", 0.8333, 0.6667, 0.3787], ["Si", 0.8333, 0.1667, 0.3787], ["C", 0.1667, 0.6667, 0.365], ["C", 0.3333, 0.0, 0.365], ["C", 0.1667, 0.1667, 0.365], ["C", 0.3333, 0.5, 0.365], ["C", 0.5, 0.8333, 0.365], ["C", 0.5, 0.3333, 0.365], ["C", 0.6667, 0.6667, 0.365], ["C", 0.8333, 0.0, 0.365], ["C", 0.6667, 0.1667, 0.365], ["C", 0.8333, 0.5, 0.365], ["C", 0.0, 0.8333, 0.365], ["C", 0.0, 0.3333, 0.365], ["H", 0.1667, 0.6667, 0.3416], ["H", 0.3333, 0.0, 0.3416], ["H", 0.1667, 0.1667, 0.3416], ["H", 0.3333, 0.5, 0.3416], ["H", 0.5, 0.8333, 0.3416], ["H", 0.5, 0.3333, 0.3416], ["H", 0.6667, 0.6667, 0.3416], ["H", 0.8333, 0.0, 0.3416], ["H", 0.6667, 0.1667, 0.3416], ["H", 0.8333, 0.5, 0.3416], ["H", 0.0, 0.8333, 0.3416], ["H", 0.0, 0.3333, 0.3416], ["Si", 0.9945, 0.4929, 0.9992], ["Si", 0.1657, 0.8352, 0.9994], ["Si", 0.0012, 0.9999, 0.0012], ["Si", 0.169, 0.3347, 0.0003], ["Si", 0.3375, 0.6684, 0.9991], ["Si", 0.3318, 0.1682, 0.0002], ["Si", 0.4993, 0.5025, 0.0012], ["Si", 0.6652, 0.8319, 0.0006], ["Si", 0.5023, 0.0025, 0.9993], ["Si", 0.6643, 0.3398, 0.9991], ["Si", 0.8379, 0.6715, 0.9999], ["Si", 0.8384, 0.1666, 0.0011], ["C", 0.1657, 0.6649, 0.0107], ["C", 0.334, 0.0007, 0.0128], ["C", 0.1655, 0.1669, 0.0144], ["C", 0.3342, 0.5024, 0.0145], ["C", 0.5005, 0.8356, 0.0139], ["C", 0.4994, 0.3357, 0.0139], ["C", 0.6684, 0.6665, 0.0136], ["C", 0.8322, 0.998, 0.0137], ["C", 0.6699, 0.1722, 0.0121], ["C", 0.8334, 0.5022, 0.0129], ["C", 0.0016, 0.8342, 0.0151], ["C", 0.0024, 0.3341, 0.0144], ["Si", 0.1665, 0.666, 0.054], ["Si", 0.333, 0.9998, 0.0545], ["Si", 0.1662, 0.1664, 0.0552], ["Si", 0.3334, 0.5004, 0.0552], ["Si", 0.4998, 0.8336, 0.0549], ["Si", 0.4999, 0.3339, 0.0551], ["Si", 0.667, 0.6662, 0.0551], ["Si", 0.8328, 0.9993, 0.0551], ["Si", 0.6672, 0.1681, 0.0544], ["Si", 0.8332, 0.5003, 0.0546], ["Si", 0.0004, 0.8334, 0.0555], ["Si", 0.0008, 0.3336, 0.0552], ["C", 0.1667, 0.5, 0.0687], ["C", 0.3333, 0.8333, 0.0687], ["C", 0.1667, 1.0, 0.0687], ["C", 0.3333, 0.3333, 0.0687], ["C", 0.5, 0.6667, 0.0687], ["C", 0.5, 0.1667, 0.0687], ["C", 0.6667, 0.5, 0.0687], ["C", 0.8333, 0.8333, 0.0687], ["C", 0.6667, 1.0, 0.0687], ["C", 0.8333, 0.3333, 0.0687], ["C", 0.0, 0.6667, 0.0687], ["C", 0.0, 0.1667, 0.0687], ["Si", 0.1667, 0.5, 0.11], ["Si", 0.3333, 0.8333, 0.11], ["Si", 0.1667, 1.0, 0.11], ["Si", 0.3333, 0.3333, 0.11], ["Si", 0.5, 0.6667, 0.11], ["Si", 0.5, 0.1667, 0.11], ["Si", 0.6667, 0.5, 0.11], ["Si", 0.8333, 0.8333, 0.11], ["Si", 0.6667, 1.0, 0.11], ["Si", 0.8333, 0.3333, 0.11], ["Si", 0.0, 0.6667, 0.11], ["Si", 0.0, 0.1667, 0.11], ["C", 0.1667, 0.6667, 0.1238], ["C", 0.3333, 0.0, 0.1238], ["C", 0.1667, 0.1667, 0.1238], ["C", 0.3333, 0.5, 0.1238], ["C", 0.5, 0.8333, 0.1238], ["C", 0.5, 0.3333, 0.1238], ["C", 0.6667, 0.6667, 0.1238], ["C", 0.8333, 0.0, 0.1238], ["C", 0.6667, 0.1667, 0.1238], ["C", 0.8333, 0.5, 0.1238], ["C", 0.0, 0.8333, 0.1238], ["C", 0.0, 0.3333, 0.1238], ["Si", 0.1667, 0.6667, 0.1651], ["Si", 0.3333, 0.0, 0.1651], ["Si", 0.1667, 0.1667, 0.1651], ["Si", 0.3333, 0.5, 0.1651], ["Si", 0.5, 0.8333, 0.1651], ["Si", 0.5, 0.3333, 0.1651], ["Si", 0.6667, 0.6667, 0.1651], ["Si", 0.8333, 0.0, 0.1651], ["Si", 0.6667, 0.1667, 0.1651], ["Si", 0.8333, 0.5, 0.1651], ["Si", 0.0, 0.8333, 0.1651], ["Si", 0.0, 0.3333, 0.1651], ["C", 1.0, 0.5, 0.1787], ["C", 0.1667, 0.8333, 0.1787], ["C", 0.0, 0.0, 0.1787], ["C", 0.1667, 0.3333, 0.1787], ["C", 0.3333, 0.6667, 0.1787], ["C", 0.3333, 0.1667, 0.1787], ["C", 0.5, 0.5, 0.1787], ["C", 0.6667, 0.8333, 0.1787], ["C", 0.5, 1.0, 0.1787], ["C", 0.6667, 0.3333, 0.1787], ["C", 0.8333, 0.6667, 0.1787], ["C", 0.8333, 0.1667, 0.1787], ["Si", 1.0, 0.5, 0.2201], ["Si", 0.1667, 0.8333, 0.2201], ["Si", 0.0, 0.0, 0.2201], ["Si", 0.1667, 0.3333, 0.2201], ["Si", 0.3333, 0.6667, 0.2201], ["Si", 0.3333, 0.1667, 0.2201], ["Si", 0.5, 0.5, 0.2201], ["Si", 0.6667, 0.8333, 0.2201], ["Si", 0.5, 1.0, 0.2201], ["Si", 0.6667, 0.3333, 0.2201], ["Si", 0.8333, 0.6667, 0.2201], ["Si", 0.8333, 0.1667, 0.2201], ["C", 0.1667, 0.6667, 0.2338], ["C", 0.3333, 0.0, 0.2338], ["C", 0.1667, 0.1667, 0.2338], ["C", 0.3333, 0.5, 0.2338], ["C", 0.5, 0.8333, 0.2338], ["C", 0.5, 0.3333, 0.2338], ["C", 0.6667, 0.6667, 0.2338], ["C", 0.8333, 0.0, 0.2338], ["C", 0.6667, 0.1667, 0.2338], ["C", 0.8333, 0.5, 0.2338], ["C", 0.0, 0.8333, 0.2338], ["C", 0.0, 0.3333, 0.2338], ["H", 0.1667, 0.6667, 0.2572], ["H", 0.3333, 0.0, 0.2572], ["H", 0.1667, 0.1667, 0.2572], ["H", 0.3333, 0.5, 0.2572], ["H", 0.5, 0.8333, 0.2572], ["H", 0.5, 0.3333, 0.2572], ["H", 0.6667, 0.6667, 0.2572], ["H", 0.8333, 0.0, 0.2572], ["H", 0.6667, 0.1667, 0.2572], ["H", 0.8333, 0.5, 0.2572], ["H", 0.0, 0.8333, 0.2572], ["H", 0.0, 0.3333, 0.2572], ["O", 0.0606, 0.4931, 0.8608], ["O", 0.9968, 0.5157, 0.6327], ["Si", 0.7169, 0.6291, 0.8164], ["O", 0.4999, 0.1823, 0.9185], ["N", 0.7386, 0.7537, 0.6865], ["Si", 0.5343, 0.0322, 0.7834], ["Al", 0.2855, 0.0922, 0.7801], ["O", 0.3498, 0.681, 0.8734], ["O", 0.1676, 0.0962, 0.6861], ["O", 0.0287, 0.8634, 0.7244], ["Si", 0.0014, 0.8425, 0.9511], ["O", 0.1567, 0.6075, 0.6774], ["O", 0.6776, 0.5621, 0.848], ["N", 0.8379, 0.0023, 0.814], ["Si", 0.8038, 0.181, 0.6689], ["Si", 0.0673, 0.0013, 0.8941], ["Al", 0.9271, 0.9078, 0.7913], ["Al", 0.6455, 0.3149, 0.672], ["O", 0.8674, 0.1698, 0.9656], ["O", 0.8359, 0.3487, 0.6825], ["O", 0.3462, 0.644, 0.6339], ["O", 0.5527, 0.9461, 0.9035], ["O", 0.5566, 0.0623, 0.747], ["O", 0.3352, 0.1899, 0.9655], ["O", 0.4679, 0.2151, 0.6902], ["O", 0.8246, 0.8828, 0.7607], ["Al", 0.8682, 0.1595, 0.7921], ["O", 0.632, 0.1211, 0.6794], ["Si", 0.8469, 0.0146, 0.8536], ["O", 0.9953, 0.2532, 0.6849], ["O", 0.0473, 0.4153, 0.7287], ["O", 0.5576, 0.9073, 0.7971], ["Si", 0.6742, 0.8492, 0.6683], ["O", 0.2961, 0.0729, 0.7403], ["Al", 0.1295, 0.0542, 0.7246], ["O", 0.6608, 0.8229, 0.6338], ["O", 0.0119, 0.345, 0.9173], ["O", 0.4783, 0.978, 0.6342], ["O", 0.5296, 0.8303, 0.6831], ["Si", 0.0424, 0.5337, 0.7528], ["O", 0.4068, 0.519, 0.6822], ["Al", 0.9991, 0.2165, 0.7265], ["O", 0.3653, 0.6707, 0.9635], ["Si", 0.2304, 0.5298, 0.8617], ["Al", 0.326, 0.3304, 0.9484], ["Al", 0.3103, 0.0927, 0.6694], ["O", 0.1729, 0.2383, 0.7369], ["O", 0.489, 0.271, 0.8658], ["O", 0.0063, 0.8634, 0.9161], ["N", 0.9846, 0.3317, 0.8103], ["O", 0.6951, 0.1917, 0.7905], ["Si", 0.158, 0.4628, 0.8006], ["O", 0.4852, 0.5117, 0.9634], ["O", 0.8385, 0.1987, 0.6345], ["Si", 0.6547, 0.3343, 0.929], ["Si", 0.0508, 0.2643, 0.8921], ["O", 0.1071, 0.0285, 0.7853], ["O", 0.8704, 0.4345, 0.7649], ["O", 0.8616, 0.1787, 0.753], ["O", 0.7423, 0.2408, 0.9299], ["Al", 0.0279, 0.4387, 0.6902], ["O", 0.3703, 0.3253, 0.9129], ["O", 0.6826, 0.4877, 0.7925], ["O", 0.2051, 0.3651, 0.6363], ["O", 0.8057, 0.6564, 0.6336], ["Al", 0.6201, 0.4714, 0.7552], ["Si", 0.3123, 0.3523, 0.757], ["Al", 0.0003, 0.0775, 0.6731], ["Si", 0.391, 0.2106, 0.8941], ["O", 0.4561, 0.4553, 0.7371], ["O", 0.1355, 0.5823, 0.7826], ["O", 0.9986, 0.0157, 0.6374], ["O", 0.8601, 0.6953, 0.9639], ["O", 0.5285, 0.6791, 0.915], ["O", 0.8007, 0.0214, 0.6727], ["Si", 0.3593, 0.5079, 0.6484], ["Si", 0.6522, 0.8593, 0.8184], ["O", 0.6561, 0.3242, 0.6347], ["O", 0.9519, 0.0378, 0.7142], ["O", 0.962, 0.4536, 0.9637], ["O", 1.0, 0.9815, 0.9657], ["N", 0.7851, 0.3692, 0.8416], ["O", 0.7125, 0.6232, 0.7331], ["Al", 0.526, 0.793, 0.8864], ["O", 0.2684, 0.5233, 0.8272], ["N", 0.6657, 0.8794, 0.8555], ["O", 0.7118, 0.4482, 0.9036], ["O", 0.3809, 0.2832, 0.7785], ["Al", 0.1142, 0.784, 0.7054], ["O", 0.4907, 0.5001, 0.6319], ["Si", 0.8057, 0.653, 0.6686], ["O", 0.9615, 0.9642, 0.8657], ["Al", 0.5685, 0.5615, 0.7025], ["O", 0.6539, 0.3678, 0.9633], ["O", 0.6727, 0.4922, 0.6813], ["O", 0.2059, 0.3822, 0.8781], ["Al", 0.7373, 0.2474, 0.7512], ["O", 0.3312, 0.1511, 0.6345], ["O", 0.1437, 0.8384, 0.9636], ["Al", 0.4693, 0.149, 0.7258], ["Si", 0.909, 0.307, 0.9448], ["O", 0.0599, 0.1359, 0.909], ["O", 0.1003, 0.6723, 0.7336], ["O", 0.882, 0.7474, 0.8098], ["Al", 0.4678, 0.9417, 0.6707], ["O", 0.168, 0.8045, 0.6339], ["O", 0.6493, 0.8069, 0.9651], ["O", 0.5096, 0.0065, 0.9643], ["O", 0.2399, 0.4254, 0.7753], ["Al", 0.6699, 0.4141, 0.8654], ["Si", 0.5087, 0.6747, 0.9489], ["Al", 0.7845, 0.3938, 0.8029], ["O", 0.6159, 0.6996, 0.8069], ["Al", 0.8403, 0.8201, 0.7271], ["O", 0.184, 0.3408, 0.965], ["Al", 0.5616, 0.0558, 0.9293], ["Si", 0.0756, 0.6581, 0.6532], ["N", 0.9162, 0.1942, 0.8654], ["Si", 0.9278, 0.3448, 0.8463], ["O", 0.6211, 0.3153, 0.7399], ["O", 0.2384, 0.061, 0.8876], ["O", 0.3964, 0.0334, 0.7948], ["O", 0.3027, 0.9279, 0.687], ["N", 0.974, 0.6902, 0.6772]]}, "definitions": "The barrier for holes is the channel's valence edge less the insulator's, and that for electrons is the insulator's conduction edge less the channel's. By our own rule, the glass's valence edge passes over one filled level for every 20 anions, which in oxides usually puts it 0.2 to 0.7 eV under the highest, and with nitrogen can put it further. Its conduction edge passes over up to as many empty levels that are spread over fewer than ten atoms.", "run_times": ["r²SCAN and HSE06 on the channel's crystal (8 atoms): 8 s on 16 vCPUs (Intel Xeon).", "melt, quench and vibrations of the glass with PET-MAD, 6 runs (123 atoms): 2,632 to 2,763 s each on 4 vCPUs (AMD EPYC).", "r²SCAN relaxation of the glass in the DFT code, 6 runs (123 atoms): 181 to 323 s each on 16 vCPUs (AMD EPYC, Intel Xeon).", "levels of the glass in the DFT code, once with HSE06 and twice with dielectric-dependent PBE0, 6 runs (123 atoms): 155 to 327 s each on 16 vCPUs (AMD EPYC).", "melt and quench of the insulator on the channel with PET-MAD, 10 runs (292 atoms): 1,118 to 3,068 s each on 16 vCPUs (AMD EPYC).", "r²SCAN relaxation of the stack in the DFT code, 10 runs (388 atoms): 164 to 486 s each on 16 vCPUs (AMD EPYC, Intel Xeon)."]}